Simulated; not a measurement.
{"formula": "LaCo3Ga2", "space_group": "P6/mmm", "property": "pair of antisites", "of": {"defect": "two of Co, Ga and La on each other's sites", "charge": 0}, "method": {"name": "r²SCAN supercell, relaxed in a fixed cell", "program": "dft", "known_error": "It wasn't checked against measurement; in our tests larger cells changed it by up to 0.52 eV, and may change it by more where the two atoms aren't neighbours or leave their sites."}, "notes": ["An element's sites are numbered in the order in which the structure lists them.", "The remaining notes are on the crystal's structure and ground state.", "r²SCAN puts the magnetic metals Cr, Fe and Co too low in energy beside many of their compounds, so one that has been made can seem unstable, most of all where that element is among its competing phases.", "r²SCAN can give a metal moments that are too large, or that the real one lacks, and can choose the wrong order."], "values": {"energy_to_exchange_two_nearby_atoms_eV": null}, "structure": {"cell": {"a": 8.993, "c": 3.995}, "sites": [["La", "1a", 0, 0, 0], ["La", "2d", "1/3", "2/3", 0.5], ["Co", "3f", 0.5, 0, 0], ["Co", "6l", 0.1804, 0.3608, 0], ["Ga", "6k", 0.3066, 0, 0.5]], "relaxed_in": "r²SCAN", "starting_structure": "a calculated one from the Materials Project"}, "ground_state": {"method": "r²SCAN", "program": "dft", "energy_above_hull_meV_per_atom": 158, "magnetic_order": "antiferromagnetic"}, "notes_on_the_results": {"notes": ["Its energy isn't settled. A pair that lies 3.45 eV above the cheapest fails a check. It changes the moments of atoms over 5.1 Å away by up to 0.4 μB, so the supercell has left the crystal's magnetic state. In a supercell of 108 atoms that repeats every 12.0 Å, the calculation gave 0.36 eV for the exchange of Co1–Ga (2.65 Å). The cell's net moment changed by 6.37 μB. A lone swap's energy in this crystal may be very different, so nothing here counts as a value. A learned potential (PET-OMat) gave DFT its first guess. Co2–La2 (3.11 Å) and Co1–La2 (3.28 Å) don't count, since on relaxing one of the two atoms goes back to its own site.", "The remaining notes are on the crystal's structure and ground state.", "Another structure of this formula, one built by analogy with a form of CeCo₃Ga₂, in space group P-62m, lies 12 meV per atom below the crystal."]}, "run_times": {"this_property": ["The learned potential PET-OMat, relaxations of a supercell with an antisite pair, 2 runs (108 atoms): 74 s (8 defect positions) and 4.1 min (4 defect positions) on 16 vCPUs (AMD EPYC).", "r²SCAN relaxation in a fixed cell, 3 runs (108 atoms, 3×3×3 k-mesh, spin-polarised): from 12 min (6 steps) to 16 min (4 steps) on 16 vCPUs (Intel Xeon), summing to 43 min.", "r²SCAN relaxation in a fixed cell, 13 runs (108 atoms, 3×3×3 k-mesh, spin-polarised): from 7.4 min (6 steps) to 69 min (26 steps) on 32 vCPUs, summing to 6.6 h.", "r²SCAN single point, 7 runs (spin-polarised): from 26 s (36 atoms, 81 k-points) to 30 min (108 atoms, 3×3×3 k-mesh) on 16 vCPUs (Intel Xeon), summing to 1.7 h.", "r²SCAN single point, 4 runs (108 atoms, spin-polarised): from 16 min to 34 min (both of those: 108 k-points) on 32 vCPUs (Intel Xeon), summing to 1.8 h.", "Together these used 308 vCPU-hours.", "Its runs, timed or not, include those on the perfect crystal."]}}